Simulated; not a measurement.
{"formula": "Hf4SnAsN2", "space_group": "P-6m2", "property": "relaxed structure and formation energy", "method": {"name": "r²SCAN", "program": "dft", "known_error": "On compounds other than oxides and halides in our tests, it missed measured formation enthalpies by 0.06 eV per atom and volumes by 1.6% on average. Its competing phases and elements may have used any of our builds. Put on one zero, their energies agreed within 0.13 meV per atom in nine of ten, but about one magnetic run in fifty ended in another state."}, "notes": ["A learned potential took the relaxation's first steps, and DFT finished it. No distortion of lower symmetry was looked for, except any that an order of spins or orbitals brings, so the crystal may be unstable against one.", "The values with spin–orbit coupling rest on a further run, with no atom moved. All the others leave it out.", "The hull is built from a list of measured and predicted phases of these elements, in the same method. Most of those were relaxed by a learned potential and then loosely by DFT, which in a few left the potential's cell as it was.", "In our tests the cohesive energies of 22 transition metals missed by 0.4 eV per atom on average, and a compound carries its elements' errors in proportion.", "The states at the Fermi level are averaged over about 0.1 eV.", "A label such as Hf1 counts that element's sites, in the structure's order.", "Our list of phases has no other structure of this formula, so none was compared."], "values": {"formation_energy_eV_per_atom": -1.24, "energy_above_hull_meV_per_atom": 118, "cohesive_energy_eV_per_atom": 6.38, "band_gap_eV": 0.0, "states_at_fermi_level_per_eV_per_atom": 0.27, "unenhanced_sommerfeld_coefficient_mJ_per_K2_per_mol_of_atoms": 0.63, "density_g_per_cm3": 12.15, "volume_Å3_per_atom": 15.98, "magnetic_order": "none", "formation_energy_with_spin_orbit_eV_per_atom": -1.239, "band_gap_with_spin_orbit_eV": 0.0, "states_at_fermi_level_with_spin_orbit_per_eV_per_atom": 0.27, "dimensions_of_bonding": 3, "is_polar": false, "nearest_neighbours_Å": {"Hf–N": 2.27, "Hf–As": 2.69, "Hf–Sn": 3.02}, "neighbours": {"Hf1": "3 N at 2.28 Å, 3 As at 2.69 Å and 10 Hf (3 at 3.08, 6 at 3.35 and 1 at 3.73 Å) [HfN₃As₃ octahedron, angles 77 to 95°]", "Hf2": "3 N at 2.27 Å, 3 Sn at 3.02 Å and 9 Hf (3 at 3.08 and 6 at 3.35 Å)", "Sn": "6 Hf at 3.02 Å and 6 Sn at 3.35 Å [anticuboctahedron]", "As": "6 Hf at 2.69 Å", "N": "6 Hf (3 at 2.27 and 3 at 2.28 Å)"}, "lowest_mixture_of_other_formulas": [{"formula": "HfN", "space_group": "P6_3/mmc", "share_of_atoms": 0.5, "formation_energy_eV_per_atom": -1.918, "structure_is_from": "OQMD"}, {"formula": "Hf5Sn3As", "space_group": "P6_3/mcm", "share_of_atoms": 0.281, "formation_energy_eV_per_atom": -0.65, "structure_is_by_analogy": true}, {"formula": "HfAs", "space_group": "P6_3/mmc", "share_of_atoms": 0.188, "formation_energy_eV_per_atom": -1.151, "structure_is_from": "the Materials Project"}, {"formula": "Sn", "share_of_atoms": 0.031}], "energy_above_that_mixture_meV_per_atom": 118}, "structure": {"cell": {"a": 3.347, "c": 13.174}, "sites": [["Hf", "2g", 0, 0, 0.3584], ["Hf", "2h", "1/3", "2/3", 0.1758], ["Sn", "1a", 0, 0, 0], ["As", "1d", "1/3", "2/3", 0.5], ["N", "2i", "2/3", "1/3", 0.2669]], "relaxed_in": "r²SCAN", "before_relaxation": {"source": "a calculated one from the Open Quantum Materials Database", "space_group": "P-6m2", "cell": {"a": 3.338, "c": 13.301}, "sites": [["Hf", "2g", 0, 0, 0.3576], ["Hf", "2h", "1/3", "2/3", 0.1761], ["Sn", "1a", 0, 0, 0], ["As", "1d", "1/3", "2/3", 0.5], ["N", "2i", "2/3", "1/3", 0.2658]]}}, "notes_on_the_results": {"notes": ["Through its 3 As and 3 N, Hf1 shares a face with 1 Hf, edges with 9 Hf, and corners with 9 Hf (Hf–N/As–Hf 138 to 180°). Through its 3 N, Hf2 shares edges with 3 Hf, and corners with 9 Hf (Hf–N–Hf 95 to 180°). That count leaves out Sn.", "The formation energy is relative to hcp Hf, grey Sn, black As (not its usual form) and N₂ molecules.", "The HfN in the mixture lies 39 meV per atom below a measured form, which is in space group Fm-3m (COD 1539063).", "No lower state came from starting with parallel spins."]}, "run_times": {"relaxation_and_ground_state": ["The learned potential PET-MAD, first guess at the structure, which DFT may not use (8 atoms): 18 s on 4 vCPUs (AMD EPYC).", "r²SCAN single point, 5 runs (8 atoms): from 12 s (363 k-points, light settings) to 66 s (900 k-points) on 4 vCPUs (Intel Xeon), summing to 2.5 min.", "r²SCAN relaxation (8 atoms, 363 k-points, 5 steps): 44 s on 4 vCPUs (Intel Xeon).", "r²SCAN relaxation (8 atoms, 900 k-points, 5 steps): 11 s on 16 vCPUs (AMD EPYC).", "r²SCAN single point with band energies (8 atoms, 432 k-points, bands at 150 k-points): 33 s on 4 vCPUs (Intel Xeon).", "r²SCAN single point with density of states (8 atoms, 243 k-points, 1,944-point k-mesh for the density of states): 41 s on 4 vCPUs (Intel Xeon).", "r²SCAN+SOC single point with density of states (8 atoms, 243 k-points, 1,944-point k-mesh for the density of states): 20 s on 16 vCPUs (AMD EPYC).", "Together these used 27 vCPU-minutes."]}}